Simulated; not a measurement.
{"formula": "BeSe", "space_group": "F-43m", "property": "pair of antisites", "of": {"defect": "Be and Se on each other's sites", "charge": 0}, "method": {"name": "r²SCAN supercell, relaxed in a fixed cell", "program": "dft", "known_error": "It wasn't checked against measurement; in seven tests a larger cell changed it by up to 0.34 eV, and may change it by more where the two atoms aren't neighbours or leave their sites."}, "notes": ["Two nearby atoms of unlike elements, from among Be and Se, were exchanged in a supercell of 64 atoms that repeats every 10.3 Å, and all atoms were relaxed in the fixed cell.", "Only the neutral defect was calculated, though in a crystal with a gap a charged one may cost less.", "The remaining notes are on the crystal's structure and ground state.", "The gap in r²SCAN is typically 20 to 30% too narrow, by our tests."], "structure": {"cell": {"a": 5.163}, "sites": [["Be", "4a", 0, 0, 0], ["Se", "4c", 0.25, 0.25, 0.25]], "relaxed_in": "r²SCAN", "starting_structure": "a calculated one from the Materials Project"}, "values": {"energy_to_exchange_two_nearby_atoms_eV": 9.03}, "ground_state": {"method": "r²SCAN", "program": "dft", "energy_above_hull_meV_per_atom": 0, "magnetic_order": "none"}, "notes_on_the_results": {"notes": ["The pair is Be–Se (2.24 Å), whose exchange takes 9.03 eV.", "The mean distance to the atoms that were nearest to each site goes from 2.24 to 2.49 Å with Se on Be's site and from 2.24 to 2.24 Å with Be on Se's site.", "It has a moment of 2.00 μB. The crystal's gap in r²SCAN is 3.13 eV, and the swap leaves 4.0 electrons in it, about 1.0 eV above the valence band (from 0.5 to 1.2 eV in this cell), and 2.0 empty states in it, about 1.9 eV above the valence band, and 2.0 empty states in it, about 2.5 eV above the valence band. Further filled levels lie up to about 0.2 eV above the valence band.", "A learned potential (PET-OMat) finds that Be–Se (2.24 Å) goes back, so DFT started that pair from the undistorted crystal. The relaxation kept any symmetry that the pair has, which may be all that stops its atoms from going back."]}, "run_times": {"this_property": ["The learned potential PET-OMat, relaxations of a supercell with an antisite pair (64 atoms, 1 defect position): 29 s on 16 vCPUs (AMD EPYC).", "r²SCAN relaxation in a fixed cell, 3 runs (64 atoms, 2×2×2 k-mesh): from 88 s (4 steps) to 2.5 min (5 steps) on 16 vCPUs (AMD EPYC), summing to 5.6 min.", "r²SCAN single point, 3 runs (64 atoms, spin-polarised): from 57 s (2×2×2 k-mesh) to 82 s (3×3×3 k-mesh) on 16 vCPUs (AMD EPYC), summing to 3.7 min.", "r²SCAN single point, 2 runs (2 atoms): 1 s (256 k-points) and 2 s (864 k-points) on 4 vCPUs (AMD EPYC).", "Together these used 2.6 vCPU-hours.", "Its runs, timed or not, include those on the perfect crystal."]}}